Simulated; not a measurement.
{"formula": "Na2Yb2B2TeO10", "space_group": "P2_1/c", "property": "relaxed structure and formation energy", "method": {"name": "r²SCAN", "program": "dft", "known_error": "On oxides and halides in our tests, it missed measured formation enthalpies by 0.07 eV per atom and volumes by 1% on average."}, "notes": ["A learned potential took the relaxation's first steps, and DFT finished it. No distortion of lower symmetry was looked for, except any that an order of spins or orbitals brings, so the crystal may be unstable against one.", "The values with spin–orbit coupling rest on a further run, with no atom moved and the spins started along c. All the others leave it out.", "The hull is built from a list of measured and predicted phases of these elements, in the same method. Most of those were relaxed by a learned potential and then loosely by DFT, which in a few left the potential's cell as it was.", "A label such as O1 counts that element's sites, in the structure's order.", "Our list of phases has no other structure of this formula, so none was compared.", "r²SCAN binds trivalent Yb too weakly, by about 0.6 eV for each Yb atom beyond its usual error, and divalent YbCl₂ by 0.4, in our tests against measurement. It also puts Yb's filled 4f levels too high, which narrows the gap of a compound of divalent Yb or closes it.", "Beside the open 4f shell of trivalent Ce, Eu or Yb, the gap in r²SCAN usually opens at the 4f levels, and was 4 to 8 times too narrow in our tests on five oxides.", "With spin–orbit coupling a gap in r²SCAN is usually too narrow, so it needn't be nearer the real one than the gap without.", "r²SCAN can choose the wrong magnetic order, or give one to a crystal that really has none."], "caution": "Some of these results are doubtful; see the notes after them.", "values": {"formation_energy_eV_per_atom": -2.509, "energy_above_hull_meV_per_atom": 0, "cohesive_energy_eV_per_atom": 5.41, "band_gap_eV": 1.03, "gap_is_direct": false, "least_direct_gap_eV": 1.04, "density_g_per_cm3": 5.83, "volume_Å3_per_atom": 11.74, "magnetic_order": "antiferromagnetic", "kind_of_order_is_decided_in_this_method": true, "net_moment_μB_per_formula_unit": 0.0, "formation_energy_with_spin_orbit_eV_per_atom": -2.519, "band_gap_with_spin_orbit_eV": 0.81, "dimensions_of_bonding": 3, "is_polar": false, "nearest_neighbours_Å": {"B–O": 1.34, "Te–O": 1.9, "Yb–O": 2.17, "Na–O": 2.31}, "neighbours": {"Na": "8 O at 2.31 to 2.92 Å [2 more O at 3.43 to 3.44 Å]", "Yb": "7 O at 2.17 to 2.43 Å", "B": "3 O (1 at 1.34, 1 at 1.37 and 1 at 1.41 Å)", "Te": "6 O (2 at 1.90, 2 at 1.91 and 2 at 1.99 Å) [TeO₆ octahedron, angles 85 to 95°]", "O1": "1 Te at 1.91 Å, 2 Yb at 2.26 and 2.32 Å and 1 Na at 2.58 Å", "O2": "1 Te at 1.90 Å, 2 Yb at 2.28 and 2.43 Å and 2 Na at 2.78 and 2.92 Å", "O3": "1 B at 1.37 Å, 2 Yb at 2.25 and 2.31 Å and 1 Na at 2.41 Å", "O4": "1 B at 1.41 Å, 1 Te at 1.99 Å (B–O–Te 125°) and 2 Na at 2.49 and 2.55 Å", "O5": "1 B at 1.34 Å, 1 Yb at 2.17 Å and 2 Na at 2.31 and 2.86 Å"}, "shortest_distances_of_other_pairs_Å": {"Na–B": 2.91, "Na–Na": 3.13, "Na–Te": 3.26, "Na–Yb": 3.56, "Yb–Yb": 3.61}, "lowest_mixture_of_other_formulas": [{"formula": "YbBO3", "space_group": "C2/c", "share_of_atoms": 0.588, "formation_energy_eV_per_atom": -3.151, "structure_is_by_analogy": true}, {"formula": "Na2TeO4", "space_group": "P4_122", "share_of_atoms": 0.412, "formation_energy_eV_per_atom": -1.558, "structure_is_by_analogy": true}], "energy_above_that_mixture_meV_per_atom": -14}, "measured": ["Measured at an unlisted temperature: a = 6.263 Å, b = 9.827 Å, c = 6.674 Å and β = 103.97° (Feng et al., Inorganic Chemistry, 2015; COD 4342407). The relaxed volume is 0.1% larger. In the measured cell, the relaxed fractional coordinates put every atom within 0.05 Å of its measured place.", "Measured: volume 11.72 Å³/atom (293 K, diffraction)."], "structure": {"cell": {"a": 6.252, "b": 9.85, "c": 6.671, "beta": 103.67}, "sites": [["Na", "4e", 0.4164, 0.1108, 0.8317], ["Yb", "4e", 0.1252, 0.6662, 0.0236], ["B", "4e", 0.3386, 0.1001, 0.372], ["Te", "2a", 0, 0, 0], ["O", "4e", 0.006, 0.1512, 0.8214], ["O", "4e", 0.1628, 0.6166, 0.3637], ["O", "4e", 0.1982, 0.0612, 0.4906], ["O", "4e", 0.2922, 0.0623, 0.1619], ["O", "4e", 0.4777, 0.6725, 0.0527]], "relaxed_in": "r²SCAN", "before_relaxation": {"source": "a measured one from the Crystallography Open Database", "space_group": "P2_1/c", "cell": {"a": 6.263, "b": 9.827, "c": 6.674, "beta": 103.97}, "sites": [["Na", "4e", 0.418, 0.1106, 0.8335], ["Yb", "4e", 0.1267, 0.6659, 0.0238], ["B", "4e", 0.337, 0.1016, 0.374], ["Te", "2a", 0, 0, 0], ["O", "4e", 0.0021, 0.1503, 0.8211], ["O", "4e", 0.1635, 0.6162, 0.3638], ["O", "4e", 0.1971, 0.0619, 0.4926], ["O", "4e", 0.2885, 0.0652, 0.1653], ["O", "4e", 0.48, 0.6713, 0.0525]]}}, "notes_on_the_results": {"notes": ["Through its 8 O, Na shares faces with 1 Na and 1 Te, edges with 3 Yb, 1 B and 1 Te, and corners with 2 Na, 4 Yb and 3 B. Through its 7 O, Yb shares edges with 3 Na, 3 Yb and 1 Te, and corners with 4 Na, 3 B and 2 Te. Through its 3 O, B shares an edge with 1 Na, and corners with 3 Na, 3 Yb and 1 Te. Through its 6 O, Te shares faces with 2 Na, edges with 2 Na and 2 Yb, and corners with 4 Yb and 2 B.", "The formation energy is relative to bcc Na, fcc Yb, α-rhombohedral B, trigonal Te and O₂ molecules.", "The relaxed crystal is itself among the listed phases, one from the Materials Project, and the Materials Project or the COD lists a sample in its space group.", "The band gap is indirect, from a point near k = (0.17, 0, −0.07) to the zone-boundary point k = (0, 0, 0.5). The least direct gap lies at a point near k = (0.09, 0.06, −0.3). Here k is in the reciprocal axes of the conventional cell.", "Its band edges weren't searched for again with spin–orbit coupling, so its gap with that may be too wide."]}, "run_times": {"relaxation_and_ground_state": ["The learned potential PET-MAD, first guess at the structure, which DFT may not use (34 atoms): 16 s on 4 vCPUs (Intel Xeon).", "r²SCAN single point, 20 runs: from 18 s (34 atoms, 48 k-points, light settings) to 19 min (34 atoms, 48 k-points, spin-polarised, light settings) on 16 vCPUs (AMD EPYC), summing to 55 min.", "r²SCAN relaxation (34 atoms, 48 k-points, spin-polarised, 12 steps): 10 min on 16 vCPUs (AMD EPYC).", "r²SCAN single point, with its SCF unconverged (34 atoms, 48 k-points, spin-polarised, light settings): 5.3 min on 16 vCPUs (AMD EPYC).", "r²SCAN single point with band energies, 3 runs (34 atoms, spin-polarised): from 2.6 min (20 k-points, bands at 15 k-points) to 11 min (100 k-points, bands at 46 k-points) on 16 vCPUs (AMD EPYC), summing to 22 min.", "r²SCAN+SOC single point with band energies (34 atoms, 20 k-points, bands at 15 k-points): 14 min on 16 vCPUs (AMD EPYC).", "Together these used 28 vCPU-hours."]}}